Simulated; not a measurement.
{"formula": "CoPdP", "space_group": "P4/nmm", "property": "plasma frequency and Fermi velocity", "method": {"name": "r²SCAN", "program": "The DFT code and BoltzTraP2 26.3.1", "known_error": "In our tests on 28 metals, its plasma frequencies missed the measured ones by 13% in the median and were mostly too high, most of all in the magnets Fe and FeSn, at 1.7 and 2.6 times the measured."}, "notes": ["BoltzTraP2 interpolated the bands from 600 irreducible k-points. The sums over the Fermi surface are at 300 K, without spin–orbit coupling. The plasma frequency is Drude's, unscreened. All electrons are taken to have one mean free path λ, which isn't calculated. Correlations that make electrons heavier are left out."], "values": {"plasma_frequency_eV": 2.54, "rms_fermi_velocity_1e5_m_per_s": 3.68, "resistivity_times_mean_free_path_1e-16_ohm_m2": 32.4, "lowest_plasma_frequency_eV": 2.5, "highest_plasma_frequency_eV": 2.63, "resistivity_times_mean_free_path_along_best_axis_1e-16_ohm_m2": 32.1, "resistivity_times_mean_free_path_along_worst_axis_1e-16_ohm_m2": 32.6}, "structure": {"origin_choice": 2, "cell": {"a": 3.584, "c": 5.801}, "sites": [["Co", "2a", 0.75, 0.25, 0], ["Pd", "2c", 0.25, 0.25, 0.3809], ["P", "2c", 0.25, 0.25, 0.7806]], "relaxed_in": "r²SCAN", "starting_structure": "a calculated one from the Materials Project"}, "ground_state": {"method": "r²SCAN", "program": "dft", "energy_above_hull_meV_per_atom": 0, "magnetic_order": "none"}, "notes_on_the_results": {"notes": ["The plasma frequency is 2.50 eV in the ab plane and 2.63 along c, with a root mean square of 2.54.", "The resistivity times λ is 32.6 × 10⁻¹⁶ Ω m² in the ab plane and 32.1 along c, with a harmonic mean of 32.4."]}, "run_times": {"this_property": ["r²SCAN single point with band energies, 4 runs (6 atoms, 576 k-points): from 8 s (bands at 105 k-points) to 20 s (bands at 320 k-points) on 4 vCPUs, summing to 53 s.", "r²SCAN single point with band energies (6 atoms, 576 k-points, bands at 600 k-points): 5 s on 16 vCPUs (AMD EPYC).", "BoltzTraP2, band interpolation and Boltzmann transport, 3 runs (6 atoms, 4 bands): from 3 s (105 irreducible k-points) to 5 s (600 irreducible k-points) on 4 vCPUs (Intel Xeon), summing to 12 s.", "Together these used 5.7 vCPU-minutes."]}}